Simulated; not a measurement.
{"formula": "Ba9PdPt3", "space_group": "P2_1/m", "property": "orbital make-up of the electronic states", "method": {"name": "r²SCAN, with Löwdin's projections of the states", "program": "our DFT code", "known_error": "In our tests on 61 crystals, our DFT code and VASP agreed within 0.05 eV on a centre and 1 point on a share nine times in ten, but another choice of orbitals often changes a share by 10 to 60% of itself, and typically moves a centre by 0.1 eV, or by 0.3 for an early metal's d and 0.7 for a metal's p."}, "notes": ["Our DFT code projects the states on free atoms' orbitals, made orthogonal by Löwdin's method, and our own script averages over energy, so counts and shares are approximate.", "A shell's centre is the mean energy of the middle 80% of its filled states, over all its element's atoms, and its marks are the means around their 10% and 90% points. Its count includes its share of the bonds, so a formally empty shell has one too.", "Energies are from the Fermi level, and states are counted down to −12 eV, or −17 for Ba 5p. A shell may have gaps between its marks, so its centre is a mean and needn't be a level. Weight in a distant band can pull a mark far out, and the centre too.", "Densities of states are of both spins, and are converged to about 5%, except beside narrow peaks and in dips. Those at the Fermi level are averaged over about 0.1 eV, so beside a steep edge they take in its tail.", "The rest of the states lies in shells that aren't named, such as most elements' outer s, or in no orbital, as between the atoms. Most metals' empty p shells aren't projected on, so their neighbours' counts and shares take in part of that weight.", "The empty d shell of Ba is projected on for the shares, and not for the counts.", "The d shell of Ba is wide enough to take in part of the neighbours' states, so its weight at the Fermi level can be too high.", "These states are calculated without spin–orbit coupling, which would split Ba 5p and Pt 5d."], "structure": {"cell": {"a": 7.827, "b": 11.667, "c": 12.858, "beta": 95.91}, "sites": [["Ba", "2e", 0.1345, 0.25, 0.9639], ["Ba", "2e", 0.2827, 0.25, 0.6305], ["Ba", "2e", 0.3879, 0.25, 0.3055], ["Ba", "4f", 0.1397, 0.5766, 0.7838], ["Ba", "4f", 0.2404, 0.5628, 0.4608], ["Ba", "4f", 0.3455, 0.5677, 0.123], ["Pd", "2e", 0.0383, 0.25, 0.4147], ["Pt", "2a", 0, 0, 0], ["Pt", "4f", 0.4503, 0.0028, 0.6686]], "relaxed_in": "r²SCAN", "starting_structure": "a calculated one from the Alexandria database"}, "values": {"filled_shells": {"Ba 5p": {"electrons_per_atom": 6.0, "centre_eV": -14.29, "lower_mark_eV": -14.6, "upper_mark_eV": -14.1}, "Pd 4d": {"electrons_per_atom": 9.7, "centre_eV": -2.39, "lower_mark_eV": -2.5, "upper_mark_eV": -2.3}, "Pt 5d": {"electrons_per_atom": 9.5, "centre_eV": -2.98, "lower_mark_eV": -3.2, "upper_mark_eV": -2.7}}, "states_at_the_fermi_level_per_eV_per_atom": 0.65, "mean_states_per_eV_per_atom_in_ranges_from_the_fermi_level": {"−1.5 to 0 eV": 0.51, "−0.3 to 0 eV": 0.63, "0 to 0.3 eV": 0.61, "0 to 1.5 eV": 1.25}, "shares_at_the_fermi_level_percent": {"Ba 5d": 69, "Pt 5d": 2, "Pd 4d": 1, "the rest": 28}, "states_at_the_fermi_level_per_eV_per_atom_of_its_element": {"Ba 5d": 0.65, "Pd 4d": 0.069, "Pt 5d": 0.051}}, "ground_state": {"method": "r²SCAN", "program": "our DFT code", "energy_above_hull_meV_per_atom": 53, "magnetic_order": "none"}, "notes_on_the_results": {"notes": ["Within 1.5 eV of the Fermi level the density of states, per eV and atom and averaged over about 0.1 eV, is highest (1.89) at +1.20 eV. Unaveraged, it is under 0.002, as in a gap or a very light band, from about −1.77 to −1.27 eV."]}, "run_times": {"this_property": ["Our DFT code, r²SCAN single point with density of states, 2 runs (26 atoms, 45 k-points, 324-point k-mesh for the density of states): 7.3 to 10 min each on 16 vCPUs (Intel Xeon).", "Of these, the runs added for the analysis of the shells (methods run: r²SCAN) used 1.9 vCPU-hours.", "Of these, the runs added for the analysis of the Fermi level (methods run: r²SCAN) used 2.7 vCPU-hours.", "A calculation may also rest on runs that weren't added for it."]}}